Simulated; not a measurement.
{"formula": "DyNiB4", "space_group": "I4/mmm", "property": "orbital make-up of the electronic states", "method": {"name": "r²SCAN, with Löwdin's projections of the states", "program": "our DFT code", "known_error": "In our tests on 61 crystals, our DFT code and VASP agreed within 0.05 eV on a centre and 1 point on a share nine times in ten, but another choice of orbitals often changes a share by 10 to 60% of itself, and typically moves a centre by 0.1 eV, or by 0.3 for an early metal's d and 0.7 for a metal's p."}, "notes": ["Our DFT code projects the states on free atoms' orbitals, made orthogonal by Löwdin's method, and our own script averages over energy, so counts and shares are approximate.", "A shell's centre is the mean energy of the middle 80% of its filled states, over all its element's atoms, and its marks are the means around their 10% and 90% points. Its count includes its share of the bonds, so a formally empty shell has one too.", "Energies are from the Fermi level, and states are counted down to −12 eV, or −17 for Dy 5d and B 2p. A shell may have gaps between its marks, so its centre is a mean and needn't be a level. Weight in a distant band can pull a mark far out, and the centre too.", "Densities of states are of both spins, and are converged to about 5%, except beside narrow peaks and in dips. Those at the Fermi level are averaged over about 0.1 eV, so beside a steep edge they take in its tail.", "The rest of the states lies in shells that aren't named, such as most elements' outer s, or in no orbital, as between the atoms. Most metals' empty p shells aren't projected on, so their neighbours' counts and shares take in part of that weight.", "The d shell of Dy is wide enough to take in part of the neighbours' states, so its weight in the filled states and at the Fermi level can be too high.", "The remaining notes are on the crystal's structure and ground state.", "Dy is calculated as trivalent, with its 4f electrons held in the core, so their moment and levels are left out. Its PAW file is pslibrary's, regenerated with an added f projector that was set by agreement with VASP."], "values": {"filled_shells": {"Dy 5d": {"electrons_per_atom": 2.0, "centre_eV": -4.11, "lower_mark_eV": -9.6, "upper_mark_eV": -0.8}, "Ni 3d": {"electrons_per_atom": 8.7, "centre_eV": -2.79, "lower_mark_eV": -4.5, "upper_mark_eV": -1.4}, "B 2p": {"electrons_per_atom": 2.5, "centre_eV": -4.97, "lower_mark_eV": -10.3, "upper_mark_eV": -1.6}}, "states_at_the_fermi_level_per_eV_per_atom": 0.28, "mean_states_per_eV_per_atom_in_ranges_from_the_fermi_level": {"−1.5 to 0 eV": 0.26, "−0.3 to 0 eV": 0.2, "0 to 0.3 eV": 0.35, "0 to 1.5 eV": 0.23}, "shares_at_the_fermi_level_percent": {"Ni 3d": 38, "B 2p": 33, "Dy 5d": 25, "the rest": 5}, "states_at_the_fermi_level_per_eV_per_atom_of_its_element": {"Dy 5d": 0.41, "Ni 3d": 0.63, "B 2p": 0.14}}, "structure": {"cell": {"a": 7.5, "c": 8.493}, "sites": [["Dy", "4d", 0, 0.5, 0.25], ["Dy", "4e", 0, 0, 0.296], ["Ni", "8i", 0.2275, 0, 0], ["B", "16l", 0.2237, 0.3882, 0], ["B", "16m", 0.2329, 0.2329, 0.1525]], "relaxed_in": "r²SCAN", "starting_structure": "a calculated one from the Materials Project"}, "ground_state": {"method": "r²SCAN", "program": "our DFT code", "energy_above_hull_meV_per_atom": 0, "magnetic_order_without_4f_moments": "none"}, "notes_on_the_results": {"notes": ["Within 1.5 eV of the Fermi level the density of states, per eV and atom and averaged over about 0.1 eV, is highest (0.43) at the lower end of that range. Within 1.5 eV of the Fermi level it is lowest (0.12) at −0.45 eV."]}, "run_times": {"this_property": ["Our DFT code, r²SCAN single point with density of states (24 atoms, 7×7×7 k-mesh, 13×13×13 k-mesh for the density of states): 40 s on 16 vCPUs (AMD EPYC)."]}}